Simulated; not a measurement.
{"material": "amorphous C₇₂Si₂₈ at 2.176 g/cm³", "family": "covalent amorphous films", "design": {"base": "C", "second": "Si", "second_percent": 28, "third": null, "third_percent": 0, "fourth": null, "fourth_percent": 0, "packing": 77}, "nominal_atomic_percent": {"C": 72.0, "Si": 28.0}, "method": "One cell of this glass, which learned potentials quenched from the melt and DFT then relaxed. One cell's values scatter about the glass's. Springs hindered gas molecules from forming while it was hot, and where there is Si they also hinder any O from bonding to C or H. The density is an input. So fast a quench leaves far more dangling bonds than a real film has, and the composition may really crystallise or unmix. VASP then calculated the cells in r²SCAN+rVV10 at one k-point, without spin. A cell counts as relaxed if no force is over 0.15 eV/Å. A learned potential proposes how the ions follow a strain or a field, and directions in which it slides are pinned. That can leave one cell's modulus a fifth too high. The moduli are Voigt's averages, an upper bound. Neighbours are counted within 0.4 Å of the sum of their covalent radii but not across four-membered rings, and their means are over the atoms other than hydrogen. The mean bond length averages each kind of bond's median, and leaves out bonds to hydrogen. The formation energy is from the elements' crystals and molecules, whose runs had their own cutoff and k-meshes, with no correction. The electrons' responses are plain r²SCAN's. The spectrum is of independent electrons on a finer mesh, with the empty bands raised by HSE06's shift. The index is at 633 nm, from ε∞ in a finite field, with that spectrum's dispersion. A defect's absorption can pull a cell's index below √ε∞.", "check_against_measurements": {"summary": "Against measurements on deposited films, at their measured densities, this method's mean error, and its root-mean-square error in a change, were: Young's modulus 15% high and 31% (9 cases, and 4 with no value); index 31% high and 76% (10 cases, and 7 with no value); dielectric constant κ 4% low and 23% (13 cases, and 1 with no value). Over amorphous materials of all sorts, they were 1% high and 2% for 50 bond lengths, and 1% high and 13% for 53 coordination numbers. The index did no better than predicting no change. No formation energy or thermal conductivity was compared.", "properties": {"Young's modulus": {"bar": "missed, with an error in a change of 31%, against a bar of 22% and 143% for predicting no change", "least_change_taken_as_resolved": "37%"}, "dielectric constant κ": {"bar": "missed, with an error in a change of 23%, against a bar of 15% and 40% for predicting no change", "least_change_taken_as_resolved": "27%"}, "mean bond length": {"bar": "missed, with an error in a change of 2.7% among films, against a bar of 2% and 22% for predicting no change", "least_change_taken_as_resolved": "4%"}, "mean coordination number": {"bar": "missed, with an error in a change of 13% (15% among films), against a bar of 10% and 69% for predicting no change", "least_change_taken_as_resolved": "17%"}}, "failed": {"refractive index": "an error in a change of 76%, against a bar of 3.5% and 18% for predicting no change"}}, "atoms_in_the_cell": {"C": 72, "Si": 28}, "density_g_per_cm3": 2.176, "youngs_modulus_gpa": 173.621, "mean_coordination": 3.38, "mean_bond_length_angstrom": 1.742, "formation_energy_ev_per_atom": 0.548, "pressure_gpa": -2.989, "bulk_modulus_gpa": 105.056, "shear_modulus_gpa": 70.891, "hse06_gap_between_levels_at_gamma_ev": 0.541, "failures": ["It gave no response to a field. The electrons didn't reach self-consistency."], "structure_from_the_learned_potential": {"cubic_cell_side_angstrom": 10.801, "positions_angstrom": {"C": [[7.068, 3.308, 1.223], [2.955, 9.02, 7.066], [7.167, 9.497, 3.514], [9.189, 1.698, 6.455], [9.513, 4.884, 7.517], [9.026, 7.904, 3.373], [2.896, 3.936, 5.58], [8.878, 2.239, 5.267], [2.473, 8.585, 5.83], [9.522, 5.877, 4.754], [8.505, 3.001, 4.291], [4.176, 10.562, 8.301], [9.443, 7.397, 1.032], [6.647, 10.626, 1.359], [3.883, 2.925, 5.43], [6.31, 1.064, 1.934], [4.36, 5.829, 8.469], [2.274, 9.036, 3.497], [6.032, 8.74, 10.077], [2.076, 6.661, 4.298], [1.787, 5.297, 3.789], [4.743, 0.979, 8.587], [9.343, 2.36, 9.606], [5.62, 2.256, 10.44], [5.348, 1.054, 9.853], [9.797, 4.13, 1.607], [9.222, 8.392, 2.042], [6.178, 4.656, 10.008], [2.112, 1.262, 3.764], [1.346, 5.302, 2.377], [3.508, 6.81, 7.799], [2.064, 3.996, 4.372], [2.141, 7.651, 3.292], [8.084, 8.605, 4.26], [6.25, 2.262, 0.989], [6.129, 0.985, 3.332], [4.543, 2.077, 7.741], [5.351, 1.118, 5.5], [7.227, 4.476, 0.292], [1.343, 5.33, 9.527], [0.501, 6.307, 9.632], [2.866, 6.254, 6.652], [1.735, 7.855, 0.324], [2.472, 0.281, 4.964], [9.747, 10.348, 10.683], [9.636, 6.684, 3.615], [3.452, 8.149, 8.08], [1.76, 2.754, 3.609], [3.125, 4.827, 6.627], [5.476, 1.788, 4.273], [4.729, 3.328, 8.305], [6.524, 10.584, 4.112], [3.907, 4.507, 7.887], [6.081, 10.705, 5.473], [0.024, 0.594, 10.722], [5.001, 4.137, 3.574], [2.445, 9.925, 2.402], [2.132, 0.499, 2.53], [0.781, 7.645, 10.168], [4.727, 3.017, 4.304], [2.3, 9.606, 4.793], [8.104, 8.58, 5.646], [5.635, 5.075, 2.943], [2.391, 7.132, 5.617], [10.654, 1.849, 10.146], [5.478, 3.42, 9.591], [8.902, 7.77, 8.774], [3.355, 10.386, 7.18], [6.925, 9.415, 2.079], [3.159, 0.581, 6.175], [4.189, 1.748, 6.296], [7.185, 5.247, 3.04]], "Si": [[8.575, 0.51, 9.546], [2.723, 9.405, 0.559], [6.241, 7.967, 1.032], [0.916, 3.538, 1.966], [7.649, 6.151, 1.362], [9.47, 8.335, 6.963], [9.551, 5.873, 9.085], [4.259, 9.112, 9.464], [6.504, 10.53, 10.353], [4.464, 5.423, 10.45], [6.971, 9.614, 6.684], [9.169, 10.282, 1.799], [4.644, 6.399, 1.766], [1.47, 2.698, 10.625], [10.213, 6.124, 6.336], [2.676, 4.231, 9.503], [8.956, 0.002, 7.294], [6.271, 5.847, 8.474], [8.01, 4.872, 4.726], [7.012, 8.045, 8.633], [9.034, 4.069, 10.622], [7.603, 4.61, 7.029], [2.313, 6.755, 1.693], [9.133, 3.015, 7.792], [8.273, 3.606, 2.584], [9.906, 8.476, 10.24], [1.774, 0.652, 0.676], [10.312, 5.943, 2.042]]}}, "structure_relaxed_by_dft": {"cubic_cell_side_angstrom": 10.801, "positions_angstrom": {"C": [[7.071, 3.311, 1.264], [2.994, 9.045, 7.069], [7.204, 9.482, 3.535], [9.267, 1.694, 6.435], [9.454, 4.891, 7.52], [9.061, 7.919, 3.394], [2.922, 3.944, 5.574], [8.918, 2.202, 5.237], [2.52, 8.6, 5.824], [9.504, 5.828, 4.716], [8.484, 2.928, 4.263], [4.177, 10.605, 8.34], [9.418, 7.378, 1.022], [6.798, 10.638, 1.361], [3.952, 2.969, 5.457], [6.339, 1.038, 1.945], [4.351, 5.807, 8.502], [2.283, 9.037, 3.493], [6.03, 8.78, 10.1], [2.086, 6.669, 4.314], [1.772, 5.306, 3.813], [4.776, 0.992, 8.622], [9.332, 2.372, 9.573], [5.543, 2.285, 10.544], [5.356, 1.093, 9.917], [9.826, 4.106, 1.598], [9.201, 8.4, 2.044], [6.283, 4.67, 9.992], [2.097, 1.26, 3.76], [1.34, 5.323, 2.389], [3.533, 6.82, 7.824], [2.064, 3.998, 4.373], [2.145, 7.651, 3.293], [8.132, 8.605, 4.29], [6.238, 2.27, 1.046], [6.086, 0.929, 3.321], [4.589, 2.094, 7.756], [5.344, 1.094, 5.499], [7.277, 4.468, 0.317], [1.266, 5.359, 9.347], [0.428, 6.32, 9.63], [2.891, 6.27, 6.662], [1.774, 7.825, 0.308], [2.486, 0.302, 4.952], [9.71, 10.35, 10.673], [9.608, 6.659, 3.585], [3.485, 8.165, 8.1], [1.755, 2.749, 3.606], [3.1, 4.839, 6.641], [5.42, 1.734, 4.243], [4.678, 3.33, 8.329], [6.51, 10.55, 4.112], [3.823, 4.484, 7.923], [6.091, 10.696, 5.489], [0.014, 0.597, 10.701], [5.019, 4.113, 3.52], [2.437, 9.922, 2.389], [2.123, 0.497, 2.512], [0.758, 7.614, 10.225], [4.784, 3.023, 4.297], [2.33, 9.619, 4.786], [8.133, 8.545, 5.672], [5.65, 5.078, 2.895], [2.432, 7.149, 5.618], [10.655, 1.852, 10.128], [5.317, 3.506, 9.725], [8.876, 7.778, 8.768], [3.36, 10.417, 7.184], [7.019, 9.379, 2.083], [3.167, 0.605, 6.181], [4.218, 1.762, 6.315], [7.19, 5.278, 3.066]], "Si": [[8.586, 0.535, 9.5], [2.683, 9.424, 0.552], [6.24, 7.964, 1.027], [0.913, 3.556, 1.96], [7.674, 6.162, 1.372], [9.534, 8.379, 6.966], [9.486, 5.898, 9.089], [4.244, 9.142, 9.508], [6.549, 10.569, 10.353], [4.523, 5.309, 10.403], [6.979, 9.583, 6.687], [9.092, 10.282, 1.743], [4.674, 6.305, 1.712], [1.454, 2.731, 10.621], [10.051, 6.147, 6.331], [2.584, 4.268, 9.436], [8.954, 0.024, 7.267], [6.267, 5.831, 8.465], [7.962, 4.852, 4.751], [6.985, 8.051, 8.638], [9.049, 4.045, 10.614], [7.524, 4.539, 7.03], [2.369, 6.724, 1.698], [9.152, 3.027, 7.755], [8.296, 3.625, 2.598], [9.882, 8.494, 10.229], [1.756, 0.684, 0.665], [10.305, 5.925, 2.019]]}}, "run_times": ["melt and quenches on learned NEPs in LAMMPS, and an anneal on PET-MAD-S 1.6, 6 runs (100 atoms): 2,600 to 5,351 s each on 4 vCPUs (AMD EPYC, Intel Xeon).", "r²SCAN+rVV10 relaxation in VASP, 4 runs (100 atoms): 391 to 720 s each on 16 vCPUs (AMD EPYC, Intel Xeon).", "r²SCAN response to a field in VASP (100 atoms): 3,438 s on 16 vCPUs (AMD EPYC).", "r²SCAN+rVV10 force constants in VASP (100 atoms): 704 s on 16 vCPUs (AMD EPYC).", "r²SCAN+rVV10 elastic constants in VASP, 4 runs (100 atoms): 487 to 1,328 s each on 16 vCPUs (AMD EPYC, Intel Xeon).", "HSE06 levels in VASP, 3 runs (100 atoms): 69 to 112 s each on 16 vCPUs (AMD EPYC, Intel Xeon).", "r²SCAN optical spectrum in VASP, 3 runs (100 atoms): 405 to 793 s each on 16 vCPUs (AMD EPYC).", "r²SCAN response to a field in VASP, with no result, 2 runs: 49 to 3,114 s each on 16 vCPUs (Intel Xeon)."]}